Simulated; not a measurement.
{"formula": "Ca2Ni4GaSn3", "space_group": "P-4m2", "property": "optical response and colour of a metal", "method": {"name": "r²SCAN", "program": "dft", "known_error": "In our tests on 21 metals, its reflectance near 633 nm missed the measured one by 4 percentage points in the median, but by 19 to 28 in copper, TiN and AuAl₂, and in an earlier test by 38 in VN."}, "notes": ["The spectrum is that of independent particles, without local fields or spin–orbit coupling. The free electrons' damping isn't calculated, but taken as 0.1 eV. The transitions between bands are smeared by 0.1 eV, and their lifetimes, which would smooth peaks and dips, are left out.", "A reflectance is a flat surface's at normal incidence, and the colour is that of its mirror reflection in daylight. They and ε are means over polarisations. The film is free-standing and has that mean ε, and the sunlight is AM1.5G. The sphere is far smaller than the wavelength, and a value for a range is a mean over photon energy.", "The lowest plasmon is taken as the first energy at which ε₁ rises through zero with an ε₂ under 2, or under 5 if that zero is sharp. The strongest peak of energy loss can lie far higher. Over 8 eV ε₁ often grazes zero, so the plasmon can be many eV wide, and another zero could have counted. Its energy hasn't been tested against measurement."], "values": {"unscreened_plasma_energy_of_free_electrons_eV": 4.77, "least_unscreened_plasma_energy_over_polarisations_eV": 3.95, "polarisation_of_plasmon_and_onset": "across c", "lowest_plasmon_eV": 13.29, "interband_onset_eV": null, "reflectance_percent": {"450 nm": 42, "550 nm": 56, "633 nm": 64, "650 nm": 65}, "permittivity_at_633_nm": {"ε1": -8.8, "ε2": 12}, "interband_ε2": {"0.5 eV": 81, "0.75 eV": 40, "1 eV": 25, "1.25 eV": 17, "1.5 eV": 14, "2 eV": 11, "3 eV": 7.6, "5 eV": 6.2}, "plasmonic_quality_−ε1/ε2_at_633_nm": 0.73, "colour_CIELAB": {"L*": 80, "a*": 1, "b*": 14, "C*": 14}, "sunlight_absorbed_by_an_opaque_piece_percent": 36, "daylight_through_a_10_nm_film_percent": 40, "width_of_hyperbolic_range_eV": 0.0, "absorption_of_a_small_sphere_in_water_um2_per_um3": {"400 to 700 nm": 28, "700 to 1350 nm": 6.1}, "mean_interband_ε2_from_800_to_2500_nm": 30}, "structure": {"cell": {"a": 4.312, "c": 10.165}, "sites": [["Ca", "2g", 0, 0.5, 0.2491], ["Ni", "1a", 0, 0, 0], ["Ni", "1b", 0.5, 0.5, 0], ["Ni", "2g", 0, 0.5, 0.6239], ["Ga", "1c", 0.5, 0.5, 0.5], ["Sn", "1d", 0, 0, 0.5], ["Sn", "2g", 0, 0.5, 0.8711]], "relaxed_in": "r²SCAN", "starting_structure": "a calculated one from the Alexandria database"}, "ground_state": {"method": "r²SCAN", "program": "dft", "energy_above_hull_meV_per_atom": 58, "magnetic_order": "none"}, "notes_on_the_results": {"notes": ["The free electrons' plasma energy is 4.77 eV (5.1 across c and 4.0 along c). The plasmon is given for light polarised across c, where the crystal conducts best. That polarisation's ε₁ first rises through zero at 3.42 eV, but with an ε₂ of 6.2 that is too damped to count as a plasmon. The lowest zero that is sharp, or has little loss, is the plasmon at 13.29 eV.", "Up to 8 eV, the mean ε₂ of the transitions between bands has a local peak of 9.1 at 4.1 eV. For light polarised across c, the ε₂ of the transitions between bands is already over 1 at 0.3 eV, the lowest energy that is looked at, so no onset is given. A clear window, in which it stays under 1 just above the plasmon, is looked for only where the plasmon lies under 5 eV.", "Between 0.5 and 5 eV, a small sphere of it in water absorbs with its most prominent peak at 3.28 eV, where its cross-section for each volume is 43 μm² per μm³ and ε is −0.80 + 6.7i for the polarisation that absorbs most. By 5 eV that cross-section has risen further, to 75. The sphere's plasmon needs ε₁ near −3.5 and a small ε₂.", "From 5.39 eV to 5.95 eV, ε₁ is negative for one polarisation and positive for another, and that is the widest of several such stretches. But to count as hyperbolic it has to be larger in size than ε₂ in both, and no such range is 0.05 eV wide. Within that stretch it comes nearest at 5.56 eV, where ε is −0.83 + 5.8i across c and 0.72 + 5.0i along c."]}, "run_times": {"this_property": ["r²SCAN single point with independent-particle optics (10 atoms, 294 k-points, 147-point k-mesh for the optics, 164 bands, k·p interpolation between the k-points): 3.0 min on 4 vCPUs (Intel Xeon)."]}}